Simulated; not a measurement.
{"formula": "YSc2ZrO", "space_group": "P4/mmm", "property": "electric field gradients and quadrupole couplings", "method": {"name": "r²SCAN", "program": "dft", "known_error": "In our tests on 74 crystals, none a known magnet or with a U, 83 quadrupole couplings lay typically 10% from the measured ones, but small ones can be far off, and in four salts with nearly degenerate d orbitals Fe's Mössbauer splittings were mostly 1.6 to 3 times too large."}, "notes": ["The gradients are for atoms at rest. Vzz is the tensor's principal value of largest size. A coupling is the size of eQVzz/h, for the isotope's tabulated quadrupole moment Q (Stone, IAEA, INDC(NDS)-0833, 2021).", "The remaining notes are on the crystal's structure and ground state.", "r²SCAN can give a metal moments that are too large, or that the real one lacks, and can choose the wrong order."], "caution": "Some of these results are doubtful; see the notes after them.", "values": {"sites": {"Y": {"Vzz_1e21_V_per_m2": -4.29, "asymmetry": 0.25}, "Sc": {"Vzz_1e21_V_per_m2": -2.76, "asymmetry": 0.08, "Vzz_axis": "at right angles to c (towards a neighbouring O)", "isotope": "45Sc", "quadrupole_coupling_size_MHz": 14.7, "highest_NQR_line_MHz": 3.14}, "Zr": {"Vzz_1e21_V_per_m2": -11.3, "asymmetry": 0.11, "isotope": "91Zr", "quadrupole_coupling_size_MHz": 48.2, "highest_NQR_line_MHz": 14.4}, "O": {"Vzz_1e21_V_per_m2": 0.7, "asymmetry": 0.25, "isotope": "17O", "quadrupole_coupling_size_MHz": 0.431, "highest_NQR_line_MHz": 0.128}}}, "structure": {"cell": {"a": 4.476, "c": 5.003}, "sites": [["Y", "1a", 0, 0, 0], ["Sc", "2e", 0, 0.5, 0.5], ["Zr", "1c", 0.5, 0.5, 0], ["O", "1b", 0, 0, 0.5]], "relaxed_in": "r²SCAN", "starting_structure": "a calculated one from the Alexandria database"}, "ground_state": {"method": "r²SCAN", "program": "dft", "energy_above_hull_meV_per_atom": 123, "magnetic_order": "ferromagnetic"}, "notes_on_the_results": {"notes": ["Among the atoms of Sc, Vzz lies along 2 different directions.", "At Y, Zr and O, a coarser mesh of k-points may change the gradient by up to a quarter, or by 0.04 × 10²¹ V/m² where it is small.", "The gradients are those of the magnetic state, whose order, uneven filling of the orbitals or slight distortion can give a site a gradient or an asymmetry that the structure's symmetry forbids. Where it makes a site's atoms differ, the largest is given. Vzz runs from −2.76 to −1.04 at Sc and from −11.3 to −3.7 at Zr. An NQR line leaves out the hyperfine field of that order, which would split it.", "The remaining notes are on the crystal's structure and ground state.", "In its magnetic order, a distortion shifts atoms by up to 0.07 Å, which is averaged out in the structure that is given."]}, "run_times": {"this_property": ["r²SCAN single point with electric field gradients, 2 runs (10 atoms, spin-polarised): 41 s (900 k-points) and 2.5 min (1,960 k-points) on 16 vCPUs."]}}